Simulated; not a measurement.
{"formula": "TiFe6Al5", "space_group": "C2/m", "property": "magnetic moments under pressure", "method": {"name": "r²SCAN, from cells of slightly less and more volume with the shape and atoms relaxed, at 0 K", "program": "dft", "known_error": "In our tests of r²SCAN on three strongly magnetic metals, the net moment's fall with pressure was within 12% of the measured one in two of them, but three times too small in YFe₂, and in 29 crystals whose d ln m/d ln V was 1 or more, another meta-GGA found no magnetic order in half, and typically differed by a factor of two in the rest."}, "notes": ["The remaining notes are on the crystal's structure and ground state.", "r²SCAN puts the magnetic metals Cr, Fe and Co too low in energy beside many of their compounds, so one that has been made can seem unstable, most of all where that element is among its competing phases.", "r²SCAN can give a metal moments that are too large, or that the real one lacks, and can choose the wrong order."], "caution": "Some of these results are doubtful; see the notes after them.", "structure": {"cell": {"a": 12.657, "b": 5.89, "c": 4.091, "beta": 104.71}, "sites": [["Ti", "2a", 0, 0, 0], ["Fe", "4h", 0, 0.2506, 0.5], ["Fe", "8j", 0.1763, 0.2509, 0.1409], ["Al", "2b", 0, 0.5, 0], ["Al", "4i", 0.1587, 0, 0.6281], ["Al", "4i", 0.3421, 0, 0.37]], "relaxed_in": "r²SCAN", "starting_structure": "a calculated one from the Alexandria database"}, "values": {"log_moment_slope_with_log_volume": 3.2, "hydrostatic_bulk_modulus_GPa": 133}, "ground_state": {"method": "r²SCAN", "program": "dft", "energy_above_hull_meV_per_atom": 71, "magnetic_order": "antiferromagnetic"}, "notes_on_the_results": {"notes": ["With 2% less and more volume (steps of 0.02 in ln V), and the shape and atoms relaxed, in the same magnetic order, the pressure changes by +2.81 and −2.50 GPa, which is a bulk modulus of 133 GPa. Each 1% of volume changes a by 0.35%, b by 0.14% and c by 0.47%, and the angles too.", "The integral of the spin density's size, which is 0.85 μB per atom, changes by −5.89% when squeezed and by +6.92% when stretched, so d ln m/d ln V is 3.20.", "Its elastic constants give a hydrostatic bulk modulus of 140 GPa instead, so the modulus and any slopes are rough.", "The remaining notes are on the crystal's structure and ground state.", "The crystal's relaxation began in space group Immm with 12 atoms in the primitive cell, and didn't keep that symmetry.", "Against the structure on which the magnetic orders were first compared, the lowest one's relaxation strains the crystal by up to 3.7% and shifts atoms by up to 0.14 Å."]}, "run_times": {"this_property": ["r²SCAN relaxation in a fixed cell, 9 runs (24 atoms, 288 k-points, spin-polarised): from 2.0 min to 3.4 min (both of those: 4 steps) on 16 vCPUs (AMD EPYC), summing to 24 min."]}}